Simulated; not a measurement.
{"formula": "TiFeCo2Ir2Al2", "space_group": "P-4m2", "property": "relaxed structure and formation energy", "method": {"name": "r²SCAN", "program": "dft", "known_error": "On magnetic metals in our tests, it missed measured formation enthalpies by 0.08 eV per atom and volumes by 2% on average. Its competing phases and elements may have used any of our builds. Put on one zero, their energies agreed within 0.13 meV per atom in nine of ten, but about one magnetic run in fifty ended in another state."}, "notes": ["A learned potential took the relaxation's first steps, and DFT finished it. No distortion of lower symmetry was looked for, except any that an order of spins or orbitals brings, so the crystal may be unstable against one.", "The values with spin–orbit coupling rest on a further run, with no atom moved and the spins started along c. All the others leave it out.", "The hull is built from a list of measured and predicted phases of these elements, in the same method. Most of those were relaxed by a learned potential and then loosely by DFT, which in a few left the potential's cell as it was.", "In our tests the cohesive energies of 22 transition metals missed by 0.4 eV per atom on average, and a compound carries its elements' errors in proportion.", "The states at the Fermi level are averaged over about 0.1 eV.", "A label such as Al1 counts that element's sites, in the structure's order.", "Our list of phases has no other structure of this formula, so none was compared.", "r²SCAN puts the magnetic metals Cr, Fe and Co too low in energy beside many of their compounds, so one that has been made can seem unstable, most of all where that element is among its competing phases. In our tests, the formation energies of CoSb, Co₂P, Zr₂Co, HfCo₂, FeGe, FeSi and Cr₃Si lay about 0.1 to 0.2 eV per atom above measured ones, but those of Pt's alloys with Cr or Fe (CrPt₃, FePt, FePt₃ and Fe₃Pt) lay about as far below.", "r²SCAN can give a metal moments that are too large, or that the real one lacks, and can choose the wrong order."], "structure": {"cell": {"a": 4.206, "c": 5.913}, "sites": [["Ti", "1a", 0, 0, 0], ["Fe", "1c", 0.5, 0.5, 0.5], ["Co", "2g", 0, 0.5, 0.2607], ["Ir", "2g", 0, 0.5, 0.7496], ["Al", "1b", 0.5, 0.5, 0], ["Al", "1d", 0, 0, 0.5]], "relaxed_in": "r²SCAN", "before_relaxation": {"source": "a calculated one from the Open Quantum Materials Database", "space_group": "P-4m2", "cell": {"a": 4.216, "c": 5.919}, "sites": [["Ti", "1a", 0, 0, 0], ["Fe", "1c", 0.5, 0.5, 0.5], ["Co", "2g", 0, 0.5, 0.2599], ["Ir", "2g", 0, 0.5, 0.7509], ["Al", "1b", 0.5, 0.5, 0], ["Al", "1d", 0, 0, 0.5]]}}, "values": {"formation_energy_eV_per_atom": -0.726, "energy_above_hull_meV_per_atom": 38, "cohesive_energy_eV_per_atom": 5.76, "band_gap_eV": 0.0, "states_at_fermi_level_per_eV_per_atom": 0.19, "unenhanced_sommerfeld_coefficient_mJ_per_K2_per_mol_of_atoms": 0.45, "density_g_per_cm3": 10.48, "volume_Å3_per_atom": 13.07, "magnetic_order": "ferromagnetic", "kind_of_order_is_decided_in_this_method": true, "net_moment_μB_per_formula_unit": 6.0, "formation_energy_with_spin_orbit_eV_per_atom": -0.717, "band_gap_with_spin_orbit_eV": 0.0, "states_at_fermi_level_with_spin_orbit_per_eV_per_atom": 0.2, "dimensions_of_bonding": 3, "is_polar": false, "nearest_neighbours_Å": {"Co–Al": 2.53, "Fe–Co": 2.53, "Fe–Ir": 2.57, "Ir–Al": 2.57, "Ti–Ir": 2.57}, "neighbours": {"Ti": "4 Ir at 2.57 Å, 4 Co at 2.61 Å and 6 Al (2 at 2.96 and 4 at 2.97 Å)", "Fe": "4 Co at 2.53 Å, 4 Ir at 2.57 Å and 6 Al (2 at 2.96 and 4 at 2.97 Å)", "Co": "2 Fe at 2.53 Å, 4 Al (2 at 2.53 and 2 at 2.61 Å), 2 Ti at 2.61 Å and 6 Ir (1 at 2.89, 4 at 2.97 and 1 at 3.02 Å)", "Ir": "2 Fe at 2.57 Å, 4 Al at 2.57 Å, 2 Ti at 2.57 Å and 6 Co (1 at 2.89, 4 at 2.97 and 1 at 3.02 Å)", "Al1": "4 Ir at 2.57 Å, 4 Co at 2.61 Å, 2 Fe at 2.96 Å and 4 Ti at 2.97 Å", "Al2": "4 Co at 2.53 Å, 4 Ir at 2.57 Å, 2 Ti at 2.96 Å and 4 Fe at 2.97 Å"}, "lowest_mixture_of_other_formulas": [{"formula": "TiCoIrAl", "space_group": "F-43m", "share_of_atoms": 0.5, "formation_energy_eV_per_atom": -0.901, "structure_is_from": "Alexandria"}, {"formula": "IrAl", "space_group": "Pm-3m", "share_of_atoms": 0.25, "formation_energy_eV_per_atom": -1.037, "structure_is_from": "the Materials Project"}, {"formula": "FeCo", "space_group": "Pm-3m", "share_of_atoms": 0.25, "formation_energy_eV_per_atom": -0.219, "structure_is_by_analogy": true}], "energy_above_that_mixture_meV_per_atom": 38}, "notes_on_the_results": {"notes": ["The formation energy is relative to ω-Ti (lower in r²SCAN than its usual form), ferromagnetic bcc Fe, ferromagnetic fcc Co (lower in r²SCAN than its usual form), fcc Ir and fcc Al."]}, "run_times": {"relaxation_and_ground_state": ["The learned potential PET-OMat, first guess at the structure, which DFT may not use (8 atoms): 10 s on 4 vCPUs (AMD EPYC).", "r²SCAN single point, 11 runs: from 10 s (8 atoms, 294 k-points, light settings) to 33 s (8 atoms, 810 k-points, spin-polarised) on 4 vCPUs (AMD EPYC), summing to 3.2 min.", "r²SCAN single point, 6 runs (spin-polarised): from 16 s (16 atoms, 147 k-points, light settings) to 33 s (32 atoms, 90 k-points, light settings) on 16 vCPUs (AMD EPYC), summing to 2.1 min.", "r²SCAN relaxation, 3 runs (spin-polarised): from 12 s (8 atoms, 392 k-points, 5 steps) to 57 s (16 atoms, 200 k-points, 6 steps) on 16 vCPUs (AMD EPYC), summing to 96 s.", "r²SCAN single point with band energies (8 atoms, 810 k-points, bands at 207 k-points, spin-polarised): 20 s on 16 vCPUs (AMD EPYC).", "r²SCAN single point with band energies, 2 runs (8 atoms, 810 k-points, spin-polarised): 33 s (bands at 6 k-points) and 34 s (bands at 12 k-points) on 4 vCPUs (AMD EPYC).", "r²SCAN single point with density of states (8 atoms, 245 k-points, 1,960-point k-mesh for the density of states, spin-polarised): 15 s on 16 vCPUs (AMD EPYC).", "r²SCAN+SOC single point with density of states (8 atoms, 245 k-points, 1,960-point k-mesh for the density of states): 30 s on 16 vCPUs (AMD EPYC).", "Together these used 94 vCPU-minutes."]}}